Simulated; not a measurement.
{"formula": "CuGa3As2Se2", "space_group": "P-4m2", "property": "second-order optical susceptibility", "method": {"name": "r²SCAN perturbation theory to third order, for the electrons at low frequency with the ions held", "program": "The DFT code, with our own scripts for the figures over directions", "known_error": "The error of these figures isn't known, since our tests against measurement counted no such run."}, "notes": ["The response has local fields but no excitons, and keeps r²SCAN's own gap, which is about 0.3 eV on its k-mesh, though a mesh can miss the band edges.", "Copper's filled 3d levels lie too high in r²SCAN, which often makes the gap far too narrow, so the electrons' response may be several times too large.", "The remaining notes are on the crystal's structure and ground state.", "r²SCAN puts Cu's and Ag's filled d levels too high, so such a compound's gap is typically 0.6 to 1.1 eV too narrow, and can close."], "values": {"powder_d_pm_per_V": null, "largest_d_with_pump_and_harmonic_polarised_alike_pm_per_V": null}, "structure": {"cell": {"a": 3.976, "c": 11.282}, "sites": [["Cu", "1a", 0, 0, 0], ["Ga", "1d", 0, 0, 0.5], ["Ga", "2f", 0.5, 0.5, 0.2484], ["As", "2g", 0, 0.5, 0.3737], ["Se", "2g", 0, 0.5, 0.8801]], "relaxed_in": "r²SCAN", "starting_structure": "a calculated one, made by putting other elements into a structure from the Materials Project or the Crystallography Open Database and relaxing it with the learned potential PET-OMat"}, "ground_state": {"method": "r²SCAN", "program": "dft", "energy_above_hull_meV_per_atom": 9, "magnetic_order": "none"}, "notes_on_the_results": {"notes": ["This run failed a check, so its figures are only in these notes, as calculated, and aren't given as values. In r²SCAN the gap is only 0.30 eV, which is too small for us to rely on a response of third order. In r²SCAN the least direct gap is only 0.30 eV, which is too small for us to rely on a response of third order.", "d = χ⁽²⁾/2 in pm/V, with x, y and z along a, b and c: d₃₁ = +186, and symmetry gives the rest.", "Kurtz and Perry's root mean square over orientations, as for a powder, is 157 pm/V. With the pump and its harmonic polarised alike, d reaches 214 pm/V, at θ = 55° from z and φ = 0° from x.", "The electrons' refractive index at low frequency is 3.377 for light polarised across c and 3.385 along it. Miller's ratio, the powder's d over the cube of the mean susceptibility of 10.4, is 0.138 pm/V. The run bounds its own numerical error at 1.01 pm/V in an entry of d."]}, "run_times": {"this_property": ["r²SCAN DFPT Raman tensors and χ⁽²⁾ with their ground state (8 atoms, 72 k-points, 980-point k-mesh for the density and further k-points of its own for the field's response): 9.3 min on 16 vCPUs (AMD EPYC)."]}}